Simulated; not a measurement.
{"step": "MoCp(CO)2(NO)* → MoCp(CO)(NO)* + CO*", "covered_by": "O*, 12 in the cell, or 6.8 a nm²", "abbreviations": {"Cp": "cyclopentadienyl, C5H5"}, "face": "Mo(110)", "about": "Part of a network of reactions for the thermal atomic layer deposition of Mo on itself. The slab was cut from the crystal at rev-vdW-DF2's lattice (a = 3.149 Å), and is 6.7 Å thick, with its lowest 50% of atoms held. In rev-vdW-DF2's tests of this slab with Cl, CO and an adatom, a finer k-mesh than the energies' moved an energy of adsorption by up to 0.03 eV (1.5%), a wider cell (where the site was the same) by 0.02 eV (0.8%), and more held layers by 0.02 eV (0.9%), where the percentages are of those energies' mean size. ", "method": "Plane-wave PAW DFT in our DFT code. rev-vdW-DF2 made the structures and vibrations, from starts that learned potentials proposed, and r²SCAN+rVV10, optB88-vdW and RPBE are single points on those structures. optB88-vdW is close kin to rev-vdW-DF2, so their agreement shows little. RPBE has no dispersion, so it binds large fragments too weakly, to the slab and to each other. A star marks what is adsorbed. Energies are electronic, with no zero-point energy unless they say so. PET-MAD ran with D3 dispersion. The slab is Mo100, with its lowest 50 atoms held, in a cell of 1.75 nm² by 25 Å, with a dipole correction. Its k-mesh is 2×2 shifted for structures and 3×3 for energies, which are extrapolated from a Gaussian smearing of 0.2 eV. Each energy had a search for lower electronic states. rev-vdW-DF2's also tested for a magnet, and the other methods have spin only where it found one. In a bond or a structure the slab's atoms are marked (s) and the layer's (l), and z is from the slab's highest atom under the layer alone. Atoms count as bonded within 1.22 times the sum of their covalent radii plus 0.1 Å, and hollows of different stacking aren't told apart. Wavenumbers are with the slab held still, so by the reduced mass the stretch of a bond to one of its atoms is too low, by up to about half where that atom is much the lighter. The layer is held still too, so the stretch of a heavy atom's bond to one of its light atoms can be several times too low. The layer's copies are spectators, and whatever the equation names is added to them. Every structure has that same count, which stay whole on the slab but are arranged anew, and its energy is taken against the layer alone, as its own search arranged it, which needn't be the lowest way. What is added can squeeze the spectators into the rest of a small cell, which can cost more than on a wide face at this coverage. Only a metal atom that is added, bare or in a complex, may bond to spectators, and not if one of its ligands is their like. Any other bond to one counts as another species, and so as another step. Whether such a layer would form, or last at a process's temperature, isn't tested here. Each reactant and product is at its lowest found, in a cell of its own with the whole layer. But MoCp(CO)2(NO)* was sought by landing the free molecule, so a lower form may lie behind a barrier. A path may pass through such a form, and the values still count from the given one.", "the_layer_alone_in_rev-vdW-DF2": {"copies_by_their_bonds": {"O to 3 Mo": 12}}, "search": "The learned potential PET-MAD began 18 scans and 40 guesses with the bonds half made, tried tops in 80 further arrangements of the spectators, and refined the lowest. DFT tried 3 of its lowest paths, and a lower one may exist. Moves between sites, of the spectators too, are taken to be faster than the step.", "known_errors": ["Against 15 barriers of small molecules on Ru, Rh, Ir and NiAl, derived from measurements (three are those of functionals that match molecular beams, one of them RPBE), the mean absolute error was 0.41 eV (46% of the mean size) in rev-vdW-DF2, 0.50 (55%) in r²SCAN+rVV10, 0.35 (39%) in optB88-vdW and 0.16 (18%) in RPBE. On average rev-vdW-DF2 put the 7 from the gas 0.56 eV (77%) too low, the 5 splittings on the surface 0.29 eV (31%) too low and the 3 recombinations 0.28 eV (22%) too high. In rev-vdW-DF2, 29 differences between them of over 0.2 eV (0.87 on average) were 58% off, and 86% had the right sign. So rev-vdW-DF2 missed our pass mark (0.2 eV and 25%, with differences under 50% off and 85% right in sign). RPBE met it. Trends between faces are barely tested. No measured case had a halogen, a precursor or a large ligand, or was on Mo or a silicide.", "In all 26 whole reactions that were checked against tabulated enthalpies (of metal halides, carbonyls and RuO₄), all four methods put the way from the gaseous precursor to the film too far uphill, by a mean 1.6 to 1.9 eV a molecule (47% to 57% of the mean size). Their spread doesn't show this error, and how it's shared among the steps is unknown.", "That check is of clean faces. Among spectators only two values were checked, water's binding among O on Ru and CO's barrier to burning among O on Rh (with 0.44 of a layer, against the measured 0.5), and the mean absolute error was 0.18 eV (20% of the mean size) in rev-vdW-DF2, 0.33 (37%) in r²SCAN+rVV10, 0.18 (21%) in optB88-vdW and 0.27 (30%) in RPBE. These are too few for a pass.", "A lower arrangement may exist. A fragment that is no step's reactant has seldom had such a start.", "Of 161 random states and tops on covered faces, a search twice as long from another seed found one lower by over 0.1 eV for 29 (18%), by 1.12 eV at most, and only a higher one for 25. It found one for 1 of the 2 that had none.", "In 14 random cases with no spin in the narrower cells, VASP's r²SCAN+rVV10 gave the saddles' heights over their two ends within 0.008 eV of this program's on average (1.0% of their mean size), and 0.04 eV at worst."], "outcome": "The top is a saddle that was converged on DFT's forces, with a negative curvature along its mode. DFT relaxations from its two sides gave the structures before and after it. Those could stop at 0.05 eV/Å, so either may be a shelf and no true minimum.", "top_above_the_reactants_eV": {"covered": {"rev-vdW-DF2": 0.93, "r²SCAN+rVV10": 0.85, "optB88-vdW": 0.94, "RPBE": 1.07, "range": "0.22 eV, 23% of their mean size (0.09 eV without RPBE)"}, "clean": {"rev-vdW-DF2": 0.55, "r²SCAN+rVV10": 0.54, "optB88-vdW": 0.53, "RPBE": 0.59}}, "top_above_the_free_molecule_eV": {"covered": {"rev-vdW-DF2": -4.49, "r²SCAN+rVV10": -5.2, "optB88-vdW": -4.25, "RPBE": -1.59, "range": "3.61 eV, 93% of their mean size (0.95 eV without RPBE)", "signs": "agree"}, "clean": {"rev-vdW-DF2": -5.59, "r²SCAN+rVV10": -6.23, "optB88-vdW": -5.42, "RPBE": -2.91}}, "rise_of_the_top_from_the_clean_face_eV": {"rev-vdW-DF2": 1.1, "r²SCAN+rVV10": 1.03, "optB88-vdW": 1.17, "RPBE": 1.33, "range": "0.30 eV, 26% of their mean size (0.14 eV without RPBE)", "signs": "agree"}, "entrance": "PET-MAD pressed the molecule through the layer onto the slab and lifted it off in several ways, and DFT relaxed only the highest point of the lowest one or two, with the height of its centre held and springs that keep its bonds from stretching far, which can raise it. A point whose layer then moved by over 0.8 Å is passed over, so the easiest way in may be lower. It lay 3.7 Å from the slab, and at -0.33 eV against the free molecule in rev-vdW-DF2. So no clear barrier over the gas was seen, but the potential may hide one further in.", "rates": {"about": "By transition-state theory, at kT/h over the highest in free energy of the top and the two sides, with no tunnelling, diffusion or count of equivalent paths. Where two fragments meet, a constant is per site, and is to be multiplied by both coverages. The adsorbate's atoms vibrate harmonically on a rigid slab, with imaginary modes and those under 50 cm⁻¹ raised to that, which understates the entropy of what is loosely bound. They leave out the layer's own vibrations and the entropy of its arrangements. The products apart have no energy here, so no rise to them is counted.", "°C": [200, 300, 400], "forward": {"rev-vdW-DF2_zero_point_change_to_the_top_eV": -0.06, "rev-vdW-DF2_prefactor_over_the_top_at_300_°C_per_s": "1.5e+13", "log10_rate_constant_per_s": {"rev-vdW-DF2": [3.8, 5.5, 6.7], "r²SCAN+rVV10": [4.6, 6.2, 7.3], "optB88-vdW": [3.7, 5.4, 6.6], "RPBE": [2.4, 4.3, 5.7], "range": [2.2, 1.9, 1.6], "range_without_RPBE": [0.9, 0.8, 0.7]}}, "from_the_gas": {"about": "Of an ideal gas that is trapped at every collision, and then either leaves or takes this step, on 15 sites a nm². It assumes a free way to where the path begins, which may be a ready hole in the layer, so the real chance may be orders of magnitude lower.", "collisions_per_site_and_s_at_10_Pa": [5100.0, 4700.0, 4300.0], "log10_chance_per_collision_if_the_way_in_is_free": {"rev-vdW-DF2": [0.0, 0.0, 0.0], "r²SCAN+rVV10": [0.0, 0.0, 0.0], "optB88-vdW": [0.0, 0.0, 0.0], "RPBE": [0.0, 0.0, 0.0], "range": [0.0, 0.0, 0.0], "range_without_RPBE": [0.0, 0.0, 0.0]}}}, "in_rev-vdW-DF2": {"apart": {"MoCp(CO)2(NO)*": "Mo to 3 Mo; C to 3 Mo (×2); O to 1 Mo; O to 2 Mo (×2); N to 3 Mo"}, "along_the_path": {"before": {"eV_against_the_top_on_the_structures_mesh": -0.22, "parting_Mo1–C12_Å": 2.17, "bonded": "Mo to 4 Mo; C to 3 Mo (×2); O to 2 Mo (×3); N to 3 Mo"}, "top": {"eV_against_the_top_on_the_structures_mesh": 0.0, "parting_Mo1–C12_Å": 2.78, "bonded": "Mo to 4 Mo; C to 4 Mo; O to 2 Mo (×3); C to 3 Mo; N to 3 Mo"}, "after": {"eV_against_the_top_on_the_structures_mesh": -0.16, "parting_Mo1–C12_Å": 3.27, "bonded": "Mo to 4 Mo; C to 3 Mo (×2); O to 1 Mo; O to 2 Mo (×2); N to 3 Mo"}}, "at_the_top": {"bonds_to_the_slab_Å": {"Mo1–Mo(s)": [2.73, 2.82, 2.87, 3.21], "C12–Mo(s)": [1.98, 2.24, 2.42, 2.66], "O13–Mo(s)": [2.24, 2.43], "C14–Mo(s)": [2.21, 2.24, 2.33], "O15–Mo(s)": [2.15, 2.45], "N16–Mo(s)": [2.06, 2.15, 2.33], "O17–Mo(s)": [2.13, 2.25]}, "own_bonds_Å": {"Mo1–C2": 2.34, "Mo1–C4": 2.35, "C2–C4": 1.44, "Mo1–C6": 2.34, "C4–C6": 1.42, "Mo1–C8": 2.33, "C6–C8": 1.44, "Mo1–C10": 2.34, "C2–C10": 1.42, "C8–C10": 1.42, "C12–O13": 1.31, "Mo1–C14": 2.04, "C14–O15": 1.32, "Mo1–N16": 2.05, "N16–O17": 1.45}, "bader_charge_e": -2.8, "bader_charges_e": {"Mo1": 1.14, "C2": -0.14, "C4": -0.13, "C6": -0.12, "C8": -0.12, "C10": -0.1, "C12": -0.1, "O13": -1.08, "C14": -0.15, "O15": -1.06, "N16": -0.78, "O17": -0.66}, "work_function_eV": {"the_layer_alone": 5.25, "with_it": 4.79}, "wavenumbers_cm-1": "132i 37 52 72 132 140 146 162 167 264 281 305 330 334 337 346 368 390 411 448 482 510 521 553 585 586 741 807 818 821 832 837 900 916 991 1004 1045 1056 1105 1152 1188 1248 1339 1348 1409 1419 3136 3138 3148 3152 3158", "to_the_nearest_spectators_Å": ["O15–O(l) 2.77", "O15–O(l) 2.79", "O17–O(l) 2.99"], "structure_Å": "Mo1 0.00 0.00 1.96; C2 0.17 -1.31 3.89; H3 0.12 -2.39 3.84; C4 1.37 -0.52 3.79; H5 2.38 -0.92 3.64; C6 1.01 0.84 3.89; H7 1.69 1.69 3.83; C8 -0.42 0.92 4.06; H9 -1.00 1.83 4.15; C10 -0.92 -0.41 4.07; H11 -1.97 -0.69 4.14; C12 1.14 -2.40 1.14; O13 1.32 -3.55 1.74; C14 -0.12 1.94 1.33; O15 -0.65 3.09 1.70; N16 -1.87 -0.34 1.17; O17 -3.25 -0.23 1.58; Mo(s) -0.70 -1.54 -0.18; Mo(s) -1.48 1.10 -0.25; Mo(s) 2.07 -1.23 -0.17; Mo(s) 1.29 1.24 -0.22; Mo(s) 0.24 -3.97 -0.18; Mo(s) 2.94 -3.98 -0.02; Mo(s) 0.37 3.73 -0.08; Mo(s) -2.37 3.63 0.05; Mo(s) -3.41 -1.51 -0.12; Mo(s) -4.22 1.06 0.02; O(l) -2.05 5.39 1.05; O(l) 0.75 5.42 1.05; O(l) -3.74 -3.14 1.10"}}, "doubts": ["Some of these results are doubtful; see the notes after them."], "notes_on_the_results": {"doubts": ["In rev-vdW-DF2 1 of 4 starts of MoCp(CO)2(NO)* didn't stay as they were. The lowest of those became MoCpN(CO)2* + O*, 2.84 eV below the given state, which may be short-lived.", "In rev-vdW-DF2 2 of 4 starts of MoCp(CO)2(NO)* on the clean face didn't stay as they were. The lowest of those became MoCpN(CO)2* + O*, 3.82 eV below the given state, which may be short-lived.", "On PET-MAD 39 of 112 starts of MoCp(CO)2(NO)* on the clean face broke up, so it may split as it lands. Its state is only the lowest that stayed whole."]}, "run_times": ["a search for a fragment's layers with the learned potential PET-MAD (137 atoms): 3,365 s on 16 vCPUs (AMD EPYC).", "anneals by molecular dynamics, and relaxations with a learned potential, and not DFT (112 atoms): 127 s on one shared H100.", "relaxations with a learned potential, and not DFT (112 atoms): 1 s on one shared H100.", "rev-vdW-DF2 relaxation of a slab in our DFT code, 4 runs (112 atoms): 146 to 372 s each on 16 vCPUs (AMD EPYC, Intel Xeon).", "rev-vdW-DF2 single point on a slab in our DFT code, with a search for lower electronic states, 3 runs (112 atoms): 223 to 639 s each on 16 vCPUs (AMD EPYC, Intel Xeon).", "a search for a fragment's poses with the learned potential PET-MAD (117 atoms): 1,291 s on 16 vCPUs (AMD EPYC).", "a search for a step's saddles with the learned potential PET-MAD, 2 runs (117 to 129 atoms): 1,773 to 2,962 s each on 16 vCPUs (AMD EPYC, Intel Xeon).", "a search for a fragment's poses among spectators with the learned potential PET-MAD (129 atoms): 1,024 s on 16 vCPUs (AMD EPYC).", "rev-vdW-DF2 search for a saddle and its ends in our DFT code, with the learned potential PET-MAD choosing the steps (129 atoms): 1,965 s on 16 vCPUs (AMD EPYC).", "r²SCAN+rVV10 single point on a slab in our DFT code, with a search for lower electronic states, 2 runs (112 to 129 atoms): 428 to 532 s each on 16 vCPUs (AMD EPYC, Intel Xeon).", "optB88-vdW single point on a slab in our DFT code, with a search for lower electronic states, 2 runs (112 to 129 atoms): 105 to 151 s each on 16 vCPUs (AMD EPYC).", "RPBE single point on a slab in our DFT code, with a search for lower electronic states, 2 runs (112 to 129 atoms): 120 to 325 s each on 16 vCPUs (Intel Xeon).", "a run of our DFT code that needed more memory (129 atoms): 368 s on 16 vCPUs (AMD EPYC).", "rev-vdW-DF2 single point on a slab in our DFT code, with a search for lower electronic states (129 atoms): 1,776 s on 32 vCPUs (Intel Xeon).", "rev-vdW-DF2 force constants of an adsorbate by finite differences in our DFT code, 3 runs (129 atoms): 1,405 to 3,047 s each on 16 vCPUs (AMD EPYC, Intel Xeon)."]}